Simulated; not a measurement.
{"formula": "Ba5Au2O8", "space_group": "I4/mmm", "property": "Seebeck coefficient against doping and temperature", "of": {"carriers": "electrons"}, "method": {"name": "Boltzmann equation at a constant relaxation time, on r²SCAN's bands with spin–orbit coupling", "program": "The DFT code and BoltzTraP2 26.3.1", "known_error": "In our only tests with gaps over 1 eV in r²SCAN, on three oxides and TiCoSb, whose gaps reach 2.2 eV, it fell short of all 14 measured coefficients, typically by a third."}, "notes": ["BoltzTraP2 interpolated the bands from 67 k-points that symmetry leaves distinct, and misses further points near the edges by about 1 meV.", "Each mass is that of one parabolic band with as many electrons and the same conductivity or Seebeck coefficient.", "The values without an axis are for grains of all orientations side by side.", "While one sign of carrier conducts, the coefficient depends on how the relaxation time changes with energy, and not on its length. The second set of values has scattering in proportion to the density of states, which in doped crystals missed measurements by more, nearly always falling short, and sometimes had the wrong sign.", "The highest power factor is sought among the dopings of 10¹⁷ to 10²¹ per cm³ that give the coefficient the carriers' own sign, and leave the Fermi level within 0.5 eV of the gap.", "Doping only moves the Fermi level in the static crystal's bands, which is crude at 10²¹ per cm³. Phonon drag and polarons are left out, and whether the crystal can be so doped or so heated isn't calculated.", "The remaining notes are on the crystal's structure and ground state.", "In our tests on compounds of Rh, Ir, Pd, Pt or Au with oxygen or a halogen, the gap in r²SCAN was typically 30 to 50% narrower than HSE06's, which may itself be too wide."], "caution": "Some of these results are doubtful; see the notes after them.", "structure": {"cell": {"a": 8.662, "c": 7.01}, "sites": [["Ba", "2a", 0, 0, 0], ["Ba", "8h", 0.2775, 0.2775, 0], ["Au", "4d", 0, 0.5, 0.25], ["O", "16n", 0, 0.2647, 0.2352]], "relaxed_in": "r²SCAN", "starting_structure": "a calculated one, made by putting other elements into a structure from the Materials Project or the Crystallography Open Database and relaxing it with the learned potential PET-OMat"}, "values": {"net_doping_per_cm3": [1e+18, 1e+19, 1e+20, 1e+21], "seebeck_coefficient_microvolt_per_K": {"300 K": [-437, -245, -89, -20], "600 K": [-532, -336, -156, -39], "900 K": [-589, -392, -204, -58]}, "seebeck_coefficient_with_scattering_by_density_of_states_microvolt_per_K": {"300 K": [-383, -194, -52, 19], "600 K": [-473, -278, -102, 23], "900 K": [-525, -328, -141, 11]}, "seebeck_coefficient_by_axis_microvolt_per_K": {"a": {"300 K": [-439, -246, -90, -22], "600 K": [-534, -338, -158, -41], "900 K": [-592, -395, -207, -60]}, "c": {"300 K": [-430, -238, -81, 0], "600 K": [-518, -321, -140, -11], "900 K": [-568, -371, -181, -31]}}, "conductivity_over_relaxation_time_1e18_per_ohm_m_s": {"300 K": [0.046, 0.46, 4.2, 27], "600 K": [0.042, 0.42, 4.0, 24], "900 K": [0.037, 0.37, 3.5, 21]}, "conductivity_over_relaxation_time_by_axis_1e18_per_ohm_m_s": {"a": {"300 K": [0.058, 0.58, 5.5, 37], "600 K": [0.055, 0.54, 5.2, 33], "900 K": [0.049, 0.49, 4.6, 28]}, "c": {"300 K": [0.021, 0.21, 1.8, 6.8], "600 K": [0.018, 0.18, 1.6, 6.3], "900 K": [0.015, 0.15, 1.3, 5.6]}}, "undoped_seebeck_coefficient_microvolt_per_K": {"900 K": -645}, "undoped_seebeck_coefficient_with_scattering_by_density_of_states_microvolt_per_K": {"900 K": -928}, "undoped_seebeck_coefficient_by_axis_microvolt_per_K": {"a": {"900 K": -722}, "c": {"900 K": -259}}, "undoped_conductivity_over_relaxation_time_1e18_per_ohm_m_s": {"900 K": 0.00025}, "undoped_conductivity_over_relaxation_time_by_axis_1e18_per_ohm_m_s": {"a": {"900 K": 0.00031}, "c": {"900 K": 0.00012}}, "undoped_carriers_of_each_sign_per_cm3": {"900 K": 5500000000000000.0}, "fermi_level_above_the_conduction_band_bottom_eV": {"300 K": [-0.07, 0.0, 0.11, 0.41], "600 K": [-0.19, -0.07, 0.09, 0.39], "900 K": [-0.34, -0.16, 0.04, 0.35]}, "conductivity_mass_in_electron_masses": {"300 K": [0.61, 0.62, 0.66, 1.0], "600 K": [0.66, 0.67, 0.71, 1.2], "900 K": [0.75, 0.76, 0.8, 1.4]}, "seebeck_mass_in_electron_masses": {"300 K": [0.65, 0.65, 0.67, 0.66], "600 K": [0.67, 0.68, 0.7, 0.64], "900 K": [0.7, 0.7, 0.71, 0.65]}, "highest_power_factor_over_relaxation_time_1e10_W_per_m_K2_s": {"300 K": 3.6, "600 K": 9.8, "900 K": 16}, "doping_at_that_power_factor_per_cm3": {"300 K": 5e+19, "600 K": 1e+20, "900 K": 2e+20}, "seebeck_coefficient_at_that_power_factor_microvolt_per_K": {"300 K": -130, "600 K": -136, "900 K": -156}, "gap_of_these_bands_eV": 1.67}, "ground_state": {"method": "r²SCAN", "program": "dft", "energy_above_hull_meV_per_atom": 0, "magnetic_order": "none"}, "notes_on_the_results": {"notes": ["The bands have a gap of 1.67 eV, against a gap of 1.67 eV without spin–orbit coupling.", "Within 0.3 eV of their bottom, the conduction bands have minima at the zone-boundary point k = (1, 0, 0) (one valley). Here k is in the reciprocal axes of the conventional cell. Valleys with a barrier of under 15 meV between them count as one.", "The undoped values hang on the gap, and the coefficient above all on the assumption that electrons and holes have the same relaxation time. At 900 K they hold only for a perfect crystal, since a real one's defects can outnumber so few carriers. At 900 K the coefficient can be tens of μV/K off, since the sums count no state over 18 kT from the Fermi level. At 300 and 600 K the gap is too wide for the sums to give them."]}, "run_times": {"this_property": ["r²SCAN+SOC single point with band energies, 3 runs (15 atoms, 32 k-points): from 11 s (bands at 20 k-points) to 20 s (bands at 48 k-points) on 16 vCPUs (AMD EPYC), summing to 47 s.", "BoltzTraP2, band interpolation and Boltzmann transport (15 atoms, 12 bands, 67 irreducible k-points): 5 s on 4 vCPUs (AMD EPYC).", "BoltzTraP2, band interpolation and search for valleys (15 atoms, 12 bands, 67 irreducible k-points): 3 s on 4 vCPUs (AMD EPYC).", "Together these used 13 vCPU-minutes."]}}